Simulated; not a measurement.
{"formula": "C2H10As2N2O4", "space_group": "C2/c", "property": "dielectric response", "method": {"name": "r²SCAN perturbation theory for the field, and r²SCAN+rVV10 finite displacements for the vibrations, at 0 K", "program": "dft"}, "notes": ["Harmonic stretches of bonds to H lie several per cent above the real ones.", "Any group that turns in the real crystal, and would add to the static permittivity, is held here in one orientation.", "The indices and the reflectance, at normal incidence, hold well below the gap and above the vibrations, and the polarisability is by Clausius and Mossotti's relation. A single permittivity is a mean over directions, and the single index and the reflectance follow from the mean electronic permittivity. The principal indices are listed lowest first, and the birefringence is their spread.", "Tensors have x along a and y in the plane of a and b, and a Born tensor is that of the atom at its site's listed position, with a row for each direction of the field. An element's sites are numbered in the structure's order.", "The listed frequencies are harmonic, at Γ and transverse, with each degenerate set given once. Stability away from Γ wasn't calculated.", "The remaining notes are on the crystal's structure and ground state.", "The gap in r²SCAN+rVV10 is typically 20 to 30% too narrow, by our tests."], "caution": "Some of these results are doubtful; see the notes after them.", "structure": {"cell": {"a": 17.807, "b": 4.656, "c": 12.819, "beta": 133.5}, "sites": [["C", "8f", 0.0412, 0.0017, 0.2473], ["H", "8f", 0.034, 0.1871, 0.6904], ["H", "8f", 0.0343, 0.193, 0.1918], ["H", "8f", 0.1514, 0.1834, 0.451], ["H", "8f", 0.1517, 0.1881, 0.9489], ["H", "8f", 0.2048, 0.0024, 0.401], ["As", "8f", 0.1661, 0.4746, 0.1547], ["O", "8f", 0.1612, 0.4979, 0.5163], ["O", "8f", 0.2008, 0.0973, 0.1981], ["N", "8f", 0.1438, -0.0003, 0.3956]], "relaxed_in": "r²SCAN+rVV10", "starting_structure": "a measured one from the Crystallography Open Database"}, "values": {"static_permittivity": 5.76, "electronic_permittivity": 2.86, "ionic_permittivity": 2.9, "refractive_index": 1.69, "principal_refractive_indices": [1.641, 1.686, 1.746], "birefringence": 0.105, "reflectance_below_the_gap": 0.066, "electronic_polarisability_Å3_per_formula_unit": 17.6, "static_permittivity_tensor": [[4.65, 0, -0.33], [0, 7.26, 0], [-0.33, 0, 5.38]], "electronic_permittivity_tensor": [[2.7, 0, -0.04], [0, 3.05, 0], [-0.04, 0, 2.83]], "born_charges_e": [{"site": "C", "mean": 0.34, "tensor": [[0.17, 0.02, 0.2], [0.01, 0.21, -0.01], [0.18, 0, 0.65]]}, {"site": "H1", "mean": 0.03, "tensor": [[0.09, -0.03, 0.01], [-0.02, 0, 0.04], [0.02, 0.07, 0]]}, {"site": "H2", "mean": 0.02, "tensor": [[0.09, -0.05, 0.02], [-0.03, -0.01, 0.04], [0.02, 0.07, 0]]}, {"site": "H3", "mean": 0.68, "tensor": [[0.32, -0.33, -0.18], [-0.35, 1.18, 0.51], [-0.26, 0.79, 0.56]]}, {"site": "H4", "mean": 0.65, "tensor": [[0.31, -0.34, -0.18], [-0.31, 1.09, 0.48], [-0.26, 0.78, 0.56]]}, {"site": "H5", "mean": 0.53, "tensor": [[1.18, 0, 0.15], [-0.01, 0.24, -0.03], [0.01, 0, 0.16]]}, {"site": "As", "mean": 2.38, "tensor": [[1.58, -0.03, -0.22], [0.41, 3.01, 0.22], [-0.22, -0.47, 2.55]]}, {"site": "O1", "mean": -1.84, "tensor": [[-1.81, -0.03, 0.43], [0.15, -1.65, -0.1], [1.15, -0.07, -2.07]]}, {"site": "O2", "mean": -1.85, "tensor": [[-1.02, 0.11, -0.21], [1.02, -2.94, 1.15], [-0.73, 0.82, -1.59]]}, {"site": "N", "mean": -0.94, "tensor": [[-0.91, -0.02, -0.02], [0.03, -1.11, -0.02], [0.1, 0.01, -0.81]]}], "infrared_active_frequencies_cm-1": [41, 65, 90, 93, 123, 147, 151, 179, 189, 231, 244, 252, 311, 347, 374, 382, 393, 448, 503, 540, 569, 635, 687, 692, 772, 779, 792, 957, 1008, 1051, 1078, 1111, 1144, 1261, 1296, 1368, 1373, 1388, 1436, 1498, 1512, 1591, 1593, 1666, 1669, 1673, 1677, 2647, 2647, 2796, 2845, 3034, 3047, 3078, 3080, 3103, 3110], "permittivity_that_each_adds": [0.12, 0.01, 0.07, 0.0, 0.2, 0.16, 0.26, 0.03, 0.29, 0.12, 0.0, 0.04, 0.02, 0.05, 0.06, 0.45, 0.03, 0.12, 0.0, 0.06, 0.3, 0.27, 0.0, 0.0, 0.0, 0.07, 0.0, 0.0, 0.0, 0.0, 0.0, 0.0, 0.0, 0.0, 0.0, 0.0, 0.0, 0.0, 0.0, 0.0, 0.0, 0.0, 0.01, 0.0, 0.0, 0.0, 0.0, 0.0, 0.08, 0.05, 0.0, 0.0, 0.0, 0.03, 0.0, 0.0, 0.0], "other_optical_frequencies_cm-1": [18, 46, 50, 90, 93, 100, 124, 147, 152, 157, 173, 173, 216, 245, 249, 308, 341, 362, 371, 391, 448, 502, 546, 568, 659, 663, 671, 772, 792, 797, 938, 1000, 1046, 1076, 1101, 1113, 1238, 1291, 1358, 1362, 1376, 1424, 1499, 1513, 1594, 1599, 1689, 1694, 1735, 1740, 2646, 2646, 2776, 2783, 3033, 3046, 3069, 3079, 3080, 3103], "highest_polar_longitudinal_frequency_cm-1": 3127}, "ground_state": {"method": "r²SCAN+rVV10", "program": "dft", "energy_above_hull_meV_per_atom": 93, "magnetic_order": "none"}, "notes_on_the_results": {"notes": ["Of the 2.90 that the ions add to the mean permittivity, 0.45 comes from the vibration at 382 cm⁻¹ (kinetic energy 77% O and 13% N), 0.30 from that at 569 cm⁻¹ (93% O) and 0.29 from that at 189 cm⁻¹ (46% C, 14% N, 14% O, 14% As and 12% H). The lowest vibration that adds 0.1 or more is at 41 cm⁻¹ (55% O, 16% As and 15% N), and adds 0.12. The polar vibrations' mean frequency, weighted by what each adds and taken over inverse squares, is 147 cm⁻¹.", "The lowest optical vibration's kinetic energy is 73% As and 21% O, and the highest one's 92% H.", "The lowest frequency is too near zero to tell whether the crystal would distort, since for such a vibration a real one under 20 cm⁻¹ can't be told from an imaginary one.", "The structure's symmetry forbids piezoelectricity."], "on_the_method": {"known_error": "In our tests against measurements, in r²SCAN, electronic permittivities of main-group and closed-shell compounds were typically 4% too high (65 crystals), and static ones under 20 were 4% off (85, mostly measured at room temperature), but no tested crystal was molecular or hydrogen-bonded."}}, "run_times": {"this_property": ["r²SCAN+rVV10 finite-difference Γ-point phonons with their ground state (40 atoms, 24 k-points): 9.2 min on 16 vCPUs (Intel Xeon).", "r²SCAN DFPT permittivity and Born charges with their ground state (40 atoms, 24 k-points, further k-points of its own for the field's response): 10 s on 16 vCPUs (AMD EPYC).", "Together these used 2.5 vCPU-hours."]}}